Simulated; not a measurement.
{"formula": "AgSeH", "space_group": "Aem2", "property": "effective masses", "method": {"name": "r²SCAN+rVV10 without spin–orbit coupling or phonons, as the bare bands' conductivity masses, averaged over each edge's carriers at 300 K", "program": "The DFT code and BoltzTraP2 26.3.1", "known_error": "In our tests against HSE06 with spin–orbit coupling, r²SCAN's mean masses were 8% off for the electrons of 12 semiconductors and 13% off for the holes of nine, which were mostly too light."}, "notes": ["The layers lie in the bc plane.", "A carrier's mass is the harmonic mean over directions.", "The distance to the next band is the least at one k-point, among the states within 0.1 eV of the edge.", "Coordinates of k are in the reciprocal axes of the conventional cell.", "The remaining notes are on the crystal's structure and ground state.", "r²SCAN+rVV10 puts Cu's and Ag's filled d levels too high, so such a compound's gap is typically 0.6 to 1.1 eV too narrow, and can close."], "values": {"electron_mass_mₑ": 0.37, "electron_masses_by_direction_mₑ": {"along c": 0.22, "along a": 0.52, "along b": 0.58}, "electron_mass_within_layers_mₑ": 0.32, "electron_density_of_states_mass_mₑ": 0.39, "effective_density_of_conduction_states_at_300_K_per_cm3": 6e+18, "conduction_bottom_at": "zone-boundary point k = (0, 0, 1)", "distance_to_the_next_conduction_band_eV": 0.23, "hole_mass_mₑ": 0.46, "hole_masses_by_direction_mₑ": {"along b": 0.28, "along c": 0.54, "along a": 1.0}, "hole_mass_within_layers_mₑ": 0.36, "hole_density_of_states_mass_mₑ": 0.52, "effective_density_of_valence_states_at_300_K_per_cm3": 9.4e+18, "valence_top_at": "zone-boundary point k = (0.5, 0, 0)", "distance_to_the_next_valence_band_eV": 1.59}, "structure": {"cell": {"a": 6.828, "b": 5.921, "c": 5.935}, "sites": [["Ag", "4a", 0, 0, 0], ["H", "4c", 0.3371, 0.25, 0.2321], ["Se", "4c", 0.2976, 0.25, 0.9881]], "relaxed_in": "r²SCAN+rVV10", "starting_structure": "a calculated one from the Alexandria database"}, "ground_state": {"method": "r²SCAN+rVV10", "program": "dft", "energy_above_hull_meV_per_atom": 41, "magnetic_order": "none"}, "run_times": {"this_property": ["r²SCAN+rVV10 single point with band energies, 2 runs (6 atoms, 72 k-points): 10 s (bands at 80 k-points) and 15 s (bands at 152 k-points) on 4 vCPUs (Intel Xeon).", "r²SCAN+rVV10 single point with band energies, 4 runs (6 atoms, 72 k-points): from 5 s (bands at 320 k-points) to 9 s (bands at 216 k-points) on 16 vCPUs (Intel Xeon), summing to 29 s.", "BoltzTraP2, band interpolation and Boltzmann transport (6 atoms, 3 bands, 628 irreducible k-points): 24 s on 4 vCPUs (AMD EPYC).", "Together these used 11 vCPU-minutes."]}}